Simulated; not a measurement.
{"formula": "CsGd2Ag3Te5", "space_group": "Cmcm", "property": "orbital make-up of the electronic states", "method": {"name": "r²SCAN+rVV10, with Löwdin's projections of the states", "program": "our DFT code", "known_error": "In our tests on 61 crystals, our DFT code and VASP agreed within 0.05 eV on a centre and 1 point on a share nine times in ten, but another choice of orbitals often changes a share by 10 to 60% of itself, and typically moves a centre by 0.1 eV, or by 0.3 for an early metal's d and 0.7 for a metal's p."}, "notes": ["Our DFT code projects the states on free atoms' orbitals, made orthogonal by Löwdin's method, and our own script averages over energy, so counts and shares are approximate.", "A shell's centre is the mean energy of the middle 80% of its filled states, over all its element's atoms, and its marks are the means around their 10% and 90% points. Its count includes its share of the bonds, so a formally empty shell has one too.", "r²SCAN puts Gd's filled 4f states about 3 eV too high, and its empty ones too low.", "Energies are from the valence-band top, and states are counted down to −12 eV, or −17 for Cs 5p, Gd 5d, Te 5s and Te 5p. A shell may have gaps between its marks, so its centre is a mean and needn't be a level. Weight in a distant band can pull a mark far out, and the centre too.", "The shares of the highest filled and the lowest empty state are means over any states that are degenerate with them. Those within 0.3 eV can differ, since a flatter band nearby can outweigh that state.", "The rest of the states lies in shells that aren't named, such as most elements' outer s, or in no orbital, as between the atoms. Most metals' empty p shells aren't projected on, so their neighbours' counts and shares take in part of that weight.", "The empty d shell of Cs isn't projected on, so the other atoms' shares take in part of that weight.", "The d shell of Gd is wide enough to take in part of the neighbours' states, so its weight in the filled states can be too high.", "These states are calculated without spin–orbit coupling, which would split Cs 5p, Gd 4f and Te 5p.", "The remaining notes are on the crystal's structure and ground state.", "The gap in r²SCAN+rVV10 is typically 20 to 30% too narrow, by our tests.", "With spin–orbit coupling a gap in r²SCAN+rVV10 is usually too narrow, so it needn't be nearer the real one than the gap without.", "r²SCAN+rVV10 can choose the wrong magnetic order, or give one to a crystal that really has none."], "caution": "The crystal's structure or ground state is in some doubt; see the notes after the results.", "values": {"filled_shells": {"Cs 5p": {"electrons_per_atom": 6.0, "centre_eV": -8.67, "lower_mark_eV": -8.8, "upper_mark_eV": -8.5}, "Ag 4d": {"electrons_per_atom": 9.9, "centre_eV": -4.27, "lower_mark_eV": -5.0, "upper_mark_eV": -2.7}, "Gd 5d": {"electrons_per_atom": 1.9, "centre_eV": null, "lower_mark_eV": null, "upper_mark_eV": -1.2}, "Gd 4f": {"electrons_per_atom": 7.1, "centre_eV": -5.59, "lower_mark_eV": -5.6, "upper_mark_eV": -5.6}, "Te 5s": {"electrons_per_atom": 1.7, "centre_eV": -11.04, "lower_mark_eV": -11.4, "upper_mark_eV": -8.8}, "Te 5p": {"electrons_per_atom": 4.7, "centre_eV": -2.42, "lower_mark_eV": -4.7, "upper_mark_eV": -0.9}}, "shares_within_0.3_eV_of_the_valence_band_top_percent": {"Te 5p": 77, "Ag 4d": 12, "Gd 4f": 4, "Gd 5d": 4, "the rest": 2}, "shares_within_0.3_eV_of_the_conduction_band_bottom_percent": {"Gd 4f": 90, "Gd 5d": 5, "Te 5p": 1, "the rest": 3}, "shares_of_the_highest_filled_state_percent": {"Te 5p": 79, "Ag 4d": 12, "Gd 4f": 6, "Gd 5d": 1, "the rest": 2}, "shares_of_the_lowest_empty_state_percent": {"Gd 5d": 54, "Gd 4f": 19, "Te 5p": 6, "Te 5s": 2, "Ag 4d": 2, "the rest": 17}}, "structure": {"cell": {"a": 4.556, "b": 16.175, "c": 18.611}, "sites": [["Cs", "4c", 0, 0.0573, 0.25], ["Ag", "4c", 0, 0.3407, 0.25], ["Ag", "8f", 0, 0.4169, 0.5317], ["Gd", "8f", 0, 0.1922, 0.594], ["Te", "4c", 0, 0.7442, 0.25], ["Te", "8f", 0, 0.1749, 0.0719], ["Te", "8f", 0, 0.4372, 0.1197]], "relaxed_in": "r²SCAN+rVV10", "starting_structure": "a measured one from the Crystallography Open Database"}, "ground_state": {"method": "r²SCAN+rVV10", "program": "our DFT code", "energy_above_hull_meV_per_atom": 0, "magnetic_order": "antiferromagnetic"}, "notes_on_the_results": {"notes": ["Part of Gd 5d lies far down, among the s bands, which pull its lower mark down to −9.3 eV, and can pull its centre too, which comes out at −3.01 eV, so neither is given as a value.", "The highest energy at which Cs 5p holds most of the states is −8.51 eV, and the next band begins 2.90 eV above that.", "The remaining notes are on the crystal's structure and ground state.", "The ground state's band edges weren't searched for again with spin–orbit coupling, so its gap with that may be too wide."]}, "run_times": {"this_property": ["Our DFT code, r²SCAN+rVV10 single point with density of states (44 atoms, 54 k-points, 144-point k-mesh for the density of states, spin-polarised): 23 min on 16 vCPUs (AMD EPYC)."]}}